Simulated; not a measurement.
{"formula": "Ni2MnGa", "space_group": "Fm-3m", "property": "relaxed structure and ground state", "method": {"name": "rVV10", "program": "VASP 6.6.1", "in_general": "The crystal is relaxed with density functional theory in VASP, a plane-wave PAW code, using rVV10, a nonlocal van der Waals functional, with spin. DFT starts from a learned potential's guess (PET-MAD or PET-OMat) where that lies near the starting structure, and from the starting structure too where the guess goes far. A few collinear magnetic orders are tried wherever a moment survives, and the relaxation keeps the starting symmetry unless such an order lowers it. All this is at 0 K, for perfectly ordered crystals, without zero-point energy, spin–orbit coupling or a Hubbard U. VASP gives the energies, forces and stresses, and our own optimiser moves the atoms and the cell, with the stress corrected for the finite cutoff.", "caveats": ["This functional's exchange is a GGA's, which makes a magnetic insulator's gap far too narrow, or closes it. In our test rev-vdW-DF2 gave NiCl₂ 1.0 eV, where HSE06 gave 4.2."]}, "notes": ["This functional's exchange is a GGA's, which makes a magnetic insulator's gap far too narrow, or closes it. In our test rev-vdW-DF2 gave NiCl₂ 1.0 eV, where HSE06 gave 4.2."], "structure": {"cell": {"a": 5.825}, "sites": [["Ni", "8c", 0.25, 0.25, 0.25], ["Mn", "4a", 0, 0, 0], ["Ga", "4b", 0.5, 0.5, 0.5]], "relaxed_in": "rVV10", "starting_structure": "a calculated one from the Materials Project", "before_relaxation": {"space_group": "Fm-3m", "cell": {"a": 5.768}, "sites": [["Ni", "8c", 0.25, 0.25, 0.25], ["Mn", "4a", 0, 0, 0], ["Ga", "4b", 0.5, 0.5, 0.5]]}}, "values": {"volume_Å3_per_atom": 12.35, "density_g_per_cm3": 8.13, "formation_energy_eV_per_atom": -0.226, "band_gap_eV": 0.0, "magnetic_order": "ferromagnetic", "net_spin_moment_μB_per_formula_unit": 4.04, "largest_atomic_spin_moment_μB": 3.25}, "notes_on_the_results": {"notes": ["Relaxed Ni₂MnGa: space group Fm-3m, 4 atoms in the primitive cell, 12.35 Å³ per atom, 8.13 g/cm³", "Neighbours: Ni has 4 Ga at 2.52 Å, 4 Mn at 2.52 Å and 6 Ni at 2.91 Å. Mn has 8 Ni at 2.52 Å and 6 Ga at 2.91 Å. Ga has 8 Ni at 2.52 Å and 6 Mn at 2.91 Å.", "Formation energy: −0.226 eV per atom, from ferromagnetic fcc Ni (space group Fm-3m), antiferromagnetic γ-Mn (space group I4/mmm, not its usual form) and α-Ga (space group Cmce).", "Magnetism: ferromagnetic, with a net moment of 4.04 μB per formula unit (μ₀M = 0.953 T). The moments within atomic spheres, whose radii are about 0.4 of each atom's shortest bond and so grow with it, are Ni 0.38, Mn 3.25 μB.", "This is the lowest state found from six collinear starts. On the structure relaxed from parallel spins, rougher runs with fewer k-points give the states these energies in meV per Mn, by the share of Mn–Mn pairs that are opposed: parallel, 0; 1/4 at 4.12 Å and half at 5.82 Å, +40; 2/3 at 4.12 Å and 1/3 at 5.82 Å, +55; half at 4.12 Å and all at 5.82 Å, +61. With each relaxed and with the full k-points, the best other state of short period lies 66 meV per Mn higher. An order that turns over less often, as with two layers up and two down, or unevenly, as with one spin in four, lies closer to parallel spins, at +40 meV per Mn in the rougher runs, but isn't counted as the best other state. At least one more order whose period is longer than the shortest in its direction lies closer too, and isn't counted either. The list leaves out further states, from +75 up.", "Band gap (rVV10): none, so it is a metal. The density of states at the Fermi level, averaged over about 0.1 eV, is 0.68 per eV per atom. Its spin polarisation is 30%, in favour of the minority spin."]}, "run_times": {"this_calculation": ["VASP, rVV10 single point, 6 runs (spin-polarised): from 16 s (4 atoms, 5×5×5 k-mesh, light settings) to 3.8 min (8 atoms, 500 k-points) on 16 vCPUs, summing to 8.8 min.", "VASP, rVV10 single point, 2 runs (16 atoms, 128 k-points, spin-polarised, light settings): 2.0 to 3.5 min each on 32 vCPUs (AMD EPYC).", "The learned potential PET-OMat, finite-difference Hessian to precondition DFT's relaxation, 3 runs: from 9 s (8 atoms) to 11 s (4 atoms) on 4 vCPUs (AMD EPYC), summing to 30 s.", "VASP, rVV10 relaxation, 3 runs (spin-polarised, 3 steps): from 1.7 min (4 atoms, 7×7×7 k-mesh) to 10 min (8 atoms, 500 k-points) on 16 vCPUs, summing to 16 min.", "VASP, rVV10 single point with band energies (4 atoms, 13×13×13 k-mesh, bands at 96 k-points, spin-polarised): 1.8 min on 16 vCPUs (AMD EPYC).", "Together these used 9.9 vCPU-hours."]}}